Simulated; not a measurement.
{"formula": "K2Tl3AgBr6", "space_group": "C2/m", "property": "electric field gradients and quadrupole couplings", "method": {"name": "r²SCAN+rVV10", "program": "dft", "known_error": "In our tests on 74 crystals, 83 quadrupole couplings of various elements lay typically 10% from the measured ones, and within 25% four times in five, though small ones can be far off."}, "notes": ["The gradients are for atoms at rest. Vzz is the tensor's principal value of largest size. A coupling is the size of eQVzz/h, for the isotope's tabulated quadrupole moment Q (Stone, IAEA, INDC(NDS)-0833, 2021). A site's number counts its element's sites in the structure's order.", "Spin–orbit coupling is left out, which can move the gradients at and beside Tl. In our tests it moved some heavy elements' by next to nothing, and Bi's in Bi₂Se₃ by over half.", "We haven't compared a gradient at Tl1 and Tl2 with measurement, so the known error doesn't cover it.", "The remaining notes are on the crystal's structure and ground state.", "r²SCAN+rVV10 puts Cu's and Ag's filled d levels too high, so such a compound's gap is typically 1 to 2 eV too narrow, and can close.", "With spin–orbit coupling a gap in r²SCAN+rVV10 is usually too narrow, so it needn't be nearer the real one than the gap without."], "values": {"sites": {"K": {"Vzz_1e21_V_per_m2": 0.44, "asymmetry": 0.71, "isotope": "39K", "quadrupole_coupling_size_MHz": 0.637, "highest_NQR_line_MHz": 0.344}, "Tl1": {"Vzz_1e21_V_per_m2": -5.79, "asymmetry": 0.21}, "Tl2": {"Vzz_1e21_V_per_m2": -3.25, "asymmetry": 0.78}, "Ag": {"Vzz_1e21_V_per_m2": 4.07, "asymmetry": 0.09}, "Br1": {"Vzz_1e21_V_per_m2": 3.5, "asymmetry": 0.27, "Vzz_axis": "at 16° to its shortest bond (to Ag)", "isotope": "79Br", "quadrupole_coupling_size_MHz": 26.1, "highest_NQR_line_MHz": 13.2}, "Br2": {"Vzz_1e21_V_per_m2": 7.56, "asymmetry": 0.14, "Vzz_axis": "towards a neighbouring Ag", "isotope": "79Br", "quadrupole_coupling_size_MHz": 56.5, "highest_NQR_line_MHz": 28.3}}}, "structure": {"cell": {"a": 7.822, "b": 13.319, "c": 8.021, "beta": 108.73}, "sites": [["K", "4g", 0, 0.1623, 0], ["Tl", "2c", 0, 0, 0.5], ["Tl", "4h", 0, 0.3232, 0.5], ["Ag", "2b", 0, 0.5, 0], ["Br", "4i", 0.2714, 0, 0.2501], ["Br", "8j", 0.2227, 0.3484, 0.2206]], "relaxed_in": "r²SCAN+rVV10", "starting_structure": "a calculated one from the Alexandria database"}, "ground_state": {"method": "r²SCAN+rVV10", "program": "dft", "energy_above_hull_meV_per_atom": 40, "magnetic_order": "none"}, "notes_on_the_results": {"notes": ["By Löwdin's projections, Br1's p orbital along the axis of Vzz holds 1.83 electrons, and the two across it 1.85 each on average; Br2's p orbital along the axis of Vzz holds 1.81 electrons, and the two across it 1.86 each on average. These counts move charge from anions to cations, so they compare only between sites with like neighbours, and to about 0.03 electron. In our tests an imbalance of under 0.2 electron followed the gradient poorly."]}, "run_times": {"this_property": ["r²SCAN+rVV10 single point with electric field gradients (12 atoms, 96 k-points): 12 s on 16 vCPUs (Intel Xeon).", "r²SCAN+rVV10 single point (12 atoms, 96 k-points): 15 s on 16 vCPUs (Intel Xeon).", "Together these used 7.2 vCPU-minutes."]}}